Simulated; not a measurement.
{"formula": "La2MgNi2Al3", "space_group": "Cm", "property": "optical response and colour of a metal", "method": {"name": "r²SCAN", "program": "dft", "known_error": "In our tests on 21 metals, its reflectance near 633 nm missed the measured one by 4 percentage points in the median, but by 19 to 28 in copper, TiN and AuAl₂, and in an earlier test by 38 in VN."}, "notes": ["The spectrum is that of independent particles, without local fields or spin–orbit coupling. The free electrons' damping isn't calculated, but taken as 0.1 eV. The transitions between bands are smeared by 0.1 eV, and their lifetimes, which would smooth peaks and dips, are left out.", "A reflectance is a flat surface's at normal incidence, and the colour is that of its mirror reflection in daylight. They and ε are means over polarisations. The film is free-standing and has that mean ε, and the sunlight is AM1.5G. The sphere is far smaller than the wavelength, and a value for a range is a mean over photon energy.", "r²SCAN misplaces the f levels of La, so the transitions from or to them are unreliable.", "The lowest plasmon is taken as the first energy at which ε₁ rises through zero with an ε₂ under 2, or under 5 if that zero is sharp. The strongest peak of energy loss can lie far higher. Over 8 eV ε₁ often grazes zero, so the plasmon can be many eV wide, and another zero could have counted. Its energy hasn't been tested against measurement."], "structure": {"cell": {"a": 10.763, "b": 4.18, "c": 7.218, "beta": 90.93}, "sites": [["La", "2a", 0, 0, 0], ["La", "2a", 0.1003, 0, 0.4831], ["Mg", "2a", 0.3808, 0, 0.6835], ["Ni", "2a", 0.2601, 0, -0.0064], ["Ni", "2a", 0.8227, 0, 0.4771], ["Al", "2a", 0.3704, 0, 0.2908], ["Al", "2a", 0.7157, 0, 0.7973], ["Al", "2a", 0.7224, 0, 0.1741]], "relaxed_in": "r²SCAN", "starting_structure": "a calculated one from the Open Quantum Materials Database"}, "values": {"unscreened_plasma_energy_of_free_electrons_eV": 3.34, "least_unscreened_plasma_energy_over_polarisations_eV": 2.56, "polarisation_of_plasmon_and_onset": "in the direction in which the crystal conducts best", "lowest_plasmon_eV": 13.1, "interband_onset_eV": null, "reflectance_percent": {"450 nm": 54, "550 nm": 57, "633 nm": 55, "650 nm": 55}, "permittivity_at_633_nm": {"ε1": -0.91, "ε2": 20}, "interband_ε2": {"0.5 eV": 62, "0.75 eV": 37, "1 eV": 36, "1.25 eV": 27, "1.5 eV": 25, "2 eV": 20, "3 eV": 12, "5 eV": 6.3}, "plasmonic_quality_−ε1/ε2_at_633_nm": 0.04, "colour_CIELAB": {"L*": 80, "a*": -1, "b*": 2, "C*": 3}, "sunlight_absorbed_by_an_opaque_piece_percent": 41, "daylight_through_a_10_nm_film_percent": 23, "width_of_hyperbolic_range_eV": 0.0, "absorption_of_a_small_sphere_in_water_um2_per_um3": {"400 to 700 nm": 17, "700 to 1350 nm": 5.4}, "mean_interband_ε2_from_800_to_2500_nm": 34}, "ground_state": {"method": "r²SCAN", "program": "dft", "energy_above_hull_meV_per_atom": 46, "magnetic_order": "none"}, "notes_on_the_results": {"notes": ["The free electrons' plasma energy is 3.34 eV (3.8 along a, 3.6 along b and 2.6 along c). The plasmon is given for light polarised in the direction in which the crystal conducts best. With the transitions between bands, the lowest plasmon lies at 13.10 eV, where that polarisation's ε₁ rises through zero and ε₂, with the free electrons' part, is 0.39.", "For light polarised in the direction in which the crystal conducts best, the ε₂ of the transitions between bands is already over 1 at 0.3 eV, the lowest energy that is looked at, so no onset is given. A clear window, in which it stays under 1 just above the plasmon, is looked for only where the plasmon lies under 5 eV.", "At 633 nm, by axis, ε is −3.3 + 24i nearly perpendicular to the bc plane, −2.8 + 18i along b and 3.3 + 20i at 8° from c. Depending on the polarisation, the reflectance runs from 51 to 59%, a contrast of 8 points.", "The absorption of a small sphere of it in water has no strong, clear peak between 0.5 and 5 eV, but rises to 83 μm² per μm³ by 5 eV. The sphere's plasmon needs ε₁ near −3.5 and a small ε₂.", "From 1.54 eV to 2.30 eV, ε₁ is negative for one polarisation and positive for another, and that is the widest of several such stretches. But to count as hyperbolic it has to be larger in size than ε₂ in both, and no such range is 0.05 eV wide. Within that stretch it comes nearest at 1.92 eV, where ε is −2.9 + 18i along b and 3.2 + 20i at 8° from c."]}, "run_times": {"this_property": ["r²SCAN single point with independent-particle optics (8 atoms, 384 k-points, 121 bands, k·p interpolation between the k-points): 2.0 min on 4 vCPUs (AMD EPYC)."]}}